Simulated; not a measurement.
{"formula": "Sc6SbO12", "space_group": "R-3", "property": "magnetic moments under pressure", "method": {"name": "r²SCAN, from cells of slightly less and more volume with the shape and atoms relaxed, at 0 K", "program": "dft", "known_error": "In our tests of r²SCAN on three strongly magnetic metals, the net moment's fall with pressure was within 12% of the measured one in two of them, but three times too small in YFe₂, and in 29 crystals whose d ln m/d ln V was 1 or more, another meta-GGA found no magnetic order in half, and typically differed by a factor of two in the rest."}, "notes": ["The values leave out spin–orbit coupling.", "The remaining notes are on the crystal's structure and ground state.", "r²SCAN can give a metal moments that are too large, or that the real one lacks, and can choose the wrong order."], "caution": "Some of these results are doubtful; see the notes after them.", "structure": {"cell": {"a": 9.279, "c": 8.709}, "sites": [["Sc", "18f", 0.0391, 0.2532, 0.6453], ["Sb", "3a", 0, 0, 0], ["O", "18f", 0.03, 0.1958, 0.8831], ["O", "18f", 0.0283, 0.2156, 0.3951]], "relaxed_in": "r²SCAN", "starting_structure": "a calculated one from the Alexandria database"}, "values": {"log_moment_slope_with_log_volume": 0.27, "hydrostatic_bulk_modulus_GPa": 161}, "ground_state": {"method": "r²SCAN", "program": "dft", "energy_above_hull_meV_per_atom": 52, "magnetic_order": "ferromagnetic"}, "notes_on_the_results": {"notes": ["With 2% less and more volume (steps of 0.02 in ln V), and the shape and atoms relaxed, in the same magnetic order, the pressure changes by +3.60 and −2.82 GPa, which is a bulk modulus of 161 GPa. Each 1% of volume changes a by 0.34% and c by 0.32%.", "The integral of the spin density's size, which is 0.06 μB per atom, changes by −0.65% when squeezed and by +0.43% when stretched, so d ln m/d ln V is 0.27. The net moment changes by 0.000 and −0.001 μB per formula unit.", "Its elastic constants didn't settle whether the structure is mechanically stable, and these results are for it with its symmetry kept.", "The remaining notes are on the crystal's structure and ground state.", "The ground state's Fermi level lies about 0.2 eV below a gap of about 4.3 eV, with 1 hole between them for every 19 atoms. The crystal's carriers and moments are those of holes in its anions' p bands. A functional without exact exchange spreads such holes too far, and so can a hybrid on the same symmetric structure. A real crystal would probably trap them, on single anions or in bonds between two, and not be a magnetic metal."]}, "run_times": {"this_property": ["r²SCAN relaxation in a fixed cell, 7 runs (19 atoms, 8×8×8 k-mesh, spin-polarised): from 36 s (2 steps) to 71 s (5 steps) on 16 vCPUs (AMD EPYC), summing to 6.0 min."]}}